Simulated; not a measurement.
{"formula": "UHfSe4", "space_group": "C2/m", "property": "orbital make-up of the electronic states", "method": {"name": "r²SCAN+rVV10, with Löwdin's projections of the states", "program": "our DFT code", "known_error": "In our tests on 61 crystals, our DFT code and VASP agreed within 0.05 eV on a centre and 1 point on a share nine times in ten, but another choice of orbitals often changes a share by 10 to 60% of itself, and typically moves a centre by 0.1 eV, or by 0.3 for an early metal's d and 0.7 for a metal's p."}, "notes": ["Our DFT code projects the states on free atoms' orbitals, made orthogonal by Löwdin's method, and our own script averages over energy, so counts and shares are approximate.", "A shell's centre is the mean energy of the middle 80% of its filled states, over all its element's atoms, and its marks are the means around their 10% and 90% points. Its count includes its share of the bonds, so a formally empty shell has one too.", "Energies are from the Fermi level, and states are counted down to −12 eV, or −17 for U 6d, Hf 5d and Se 4p. A shell may have gaps between its marks, so its centre is a mean and needn't be a level. Weight in a distant band can pull a mark far out, and the centre too.", "In reality the 5f states of U are much changed by spin–orbit coupling and by correlation, which are left out, so their figures are only a rough guide.", "Densities of states are of both spins, and are converged to about 5%, except beside narrow peaks and in dips. Those at the Fermi level are averaged over about 0.1 eV, so beside a steep edge they take in its tail.", "The rest of the states lies in shells that aren't named, such as most elements' outer s, or in no orbital, as between the atoms. Most metals' empty p shells aren't projected on, so their neighbours' counts and shares take in part of that weight.", "The d shell of U is wide enough to take in part of the neighbours' states, so its weight in the filled states and at the Fermi level can be too high.", "These states are calculated without spin–orbit coupling, which would split Hf 5d and Se 4p.", "The remaining notes are on the crystal's structure and ground state.", "A partly filled 5f shell has several states in r²SCAN, and a calculation can end in one that is up to 0.1 eV per atom above the lowest, with another gap and another ranking of the magnetic orders.", "The ground state's moments on uranium are the spins alone, without the orbital moments that spin–orbit coupling brings. The real moments on uranium, and their order, may be quite different, or they may vanish.", "r²SCAN puts the filled 5f levels of uranium too high and the empty ones too low, which can close a gap, and then makes its magnetic order unreliable.", "r²SCAN+rVV10 can give a metal moments that are too large, or that the real one lacks, and can choose the wrong order."], "caution": "The crystal's structure or ground state is in some doubt; see the notes after the results.", "structure": {"cell": {"a": 14.089, "b": 3.946, "c": 6.855, "beta": 118.7}, "sites": [["U", "2a", 0, 0, 0], ["Hf", "2d", 0, 0.5, 0.5], ["Se", "4i", 0.1232, 0, 0.7748], ["Se", "4i", 0.3745, 0, 0.6906]], "relaxed_in": "r²SCAN+rVV10", "starting_structure": "a calculated one from the Alexandria database"}, "values": {"filled_shells": {"U 6d": {"electrons_per_atom": 2.4, "centre_eV": null, "lower_mark_eV": null, "upper_mark_eV": -2.3}, "U 5f": {"electrons_per_atom": 2.9, "centre_eV": -1.16, "lower_mark_eV": -2.7, "upper_mark_eV": -0.3}, "Hf 5d": {"electrons_per_atom": 2.6, "centre_eV": null, "lower_mark_eV": null, "upper_mark_eV": -2.3}, "Se 4p": {"electrons_per_atom": 4.4, "centre_eV": -3.1, "lower_mark_eV": -4.6, "upper_mark_eV": -1.8}}, "states_at_the_fermi_level_per_eV_per_atom": 0.38, "mean_states_per_eV_per_atom_in_ranges_from_the_fermi_level": {"−1.5 to 0 eV": 0.28, "−0.3 to 0 eV": 0.22, "0 to 0.3 eV": 0.43, "0 to 1.5 eV": 1.0}, "shares_at_the_fermi_level_percent": {"U 5f": 73, "Hf 5d": 12, "Se 4p": 8, "U 6d": 4, "the rest": 2}, "states_at_the_fermi_level_per_eV_per_atom_of_its_element": {"U 6d": 0.087, "U 5f": 1.66, "Hf 5d": 0.28, "Se 4p": 0.048}}, "ground_state": {"method": "r²SCAN+rVV10", "program": "our DFT code", "energy_above_hull_meV_per_atom": 58, "magnetic_order": "ferromagnetic", "kind_of_order_is_decided_in_this_method": false}, "notes_on_the_results": {"notes": ["Part of U 6d lies far down, among the s bands, which pull its lower mark down to −13.2 eV, and can pull its centre too, which comes out at −4.77 eV, so neither is given as a value.", "Part of Hf 5d lies far down, among the s bands, which pull its lower mark down to −10.7 eV, and can pull its centre too, which comes out at −3.98 eV, so neither is given as a value.", "Within 1.5 eV of the Fermi level the density of states, per eV and atom and averaged over about 0.1 eV, is highest (2.17) at +1.45 eV. Within 1.5 eV of the Fermi level it is lowest (0.038) at −1.10 eV.", "The remaining notes are on the crystal's structure and ground state.", "The magnetic order is undecided, since the lowest states are too close to rank with confidence."]}, "run_times": {"this_property": ["Our DFT code, r²SCAN+rVV10 single point with density of states (6 atoms, 600 k-points, 3,564-point k-mesh for the density of states, spin-polarised): 4.8 min on 16 vCPUs (Intel Xeon)."]}}